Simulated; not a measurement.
{"formula": "GdNi9In2", "space_group": "P4/mbm", "property": "relaxed structure and formation energy", "method": {"name": "r²SCAN", "program": "dft", "known_error": "On magnetic metals in our tests, it missed measured formation enthalpies by 0.08 eV per atom and volumes by 2% on average. Its competing phases and elements may have used any of our builds. Put on one zero, their energies agreed within 0.13 meV per atom in nine of ten, but about one magnetic run in fifty ended in another state."}, "notes": ["A learned potential took the relaxation's first steps, and DFT finished it. No distortion of lower symmetry was looked for, except any that an order of spins or orbitals brings, so the crystal may be unstable against one.", "The hull is built from a list of measured and predicted phases of these elements, in the same method. Most of those were relaxed by a learned potential and then loosely by DFT, which in a few left the potential's cell as it was.", "In our tests the cohesive energies of 22 transition metals missed by 0.4 eV per atom on average, and a compound carries its elements' errors in proportion.", "The states at the Fermi level are averaged over about 0.1 eV.", "A label such as Ni1 counts that element's sites, in the structure's order.", "Our list of phases has no other structure of this formula, so none was compared.", "r²SCAN can give a metal moments that are too large, or that the real one lacks, and can choose the wrong order."], "caution": "Some of these results are doubtful; see the notes after them.", "values": {"formation_energy_eV_per_atom": -0.206, "energy_above_hull_meV_per_atom": 5, "cohesive_energy_eV_per_atom": 4.43, "band_gap_eV": 0.0, "states_at_fermi_level_per_eV_per_atom": 0.77, "unenhanced_sommerfeld_coefficient_mJ_per_K2_per_mol_of_atoms": 1.81, "density_g_per_cm3": 9.42, "volume_Å3_per_atom": 13.45, "magnetic_order": "antiferromagnetic", "kind_of_order_is_decided_in_this_method": true, "net_moment_μB_per_formula_unit": 0.0, "dimensions_of_bonding": 3, "is_polar": false, "nearest_neighbours_Å": {"Ni–Ni": 2.36, "Ni–In": 2.6, "Gd–Ni": 3.0}, "neighbours": {"Gd": "16 Ni (8 at 3.00 and 8 at 3.25 Å) and 4 In at 3.23 Å", "Ni1": "8 Ni (4 at 2.36 and 4 at 2.45 Å) and 4 In at 2.82 Å [icosahedron]", "Ni2": "8 Ni at 2.44 to 2.63 Å, 2 In at 2.83 Å and 2 Gd at 3.00 Å [distorted icosahedron]", "Ni3": "7 Ni at 2.36 to 2.49 Å, 3 In (1 at 2.60 and 2 at 2.77 Å) and 2 Gd at 3.25 Å [icosahedron]", "In": "12 Ni at 2.60 to 2.83 Å, 1 In at 2.87 Å and 2 Gd at 3.23 Å"}, "lowest_mixture_of_other_formulas": [{"formula": "GdNi5", "space_group": "P6/mmm", "share_of_atoms": 0.5, "formation_energy_eV_per_atom": -0.274, "structure_is_from": "the Materials Project"}, {"formula": "NiIn", "space_group": "P6/mmm", "share_of_atoms": 0.333, "formation_energy_eV_per_atom": -0.222, "structure_is_from": "the Materials Project"}, {"formula": "Ni", "share_of_atoms": 0.167}], "energy_above_that_mixture_meV_per_atom": 5}, "structure": {"cell": {"a": 8.155, "c": 4.853}, "sites": [["Gd", "2a", 0, 0, 0], ["Ni", "2c", 0, 0.5, 0.5], ["Ni", "8j", 0.0649, 0.207, 0.5], ["Ni", "8k", 0.1761, 0.6761, 0.2525], ["In", "4g", 0.3754, 0.8754, 0]], "relaxed_in": "r²SCAN", "before_relaxation": {"source": "a calculated one from the Materials Project", "space_group": "P4/mbm", "cell": {"a": 8.164, "c": 4.829}, "sites": [["Gd", "2a", 0, 0, 0], ["Ni", "2c", 0, 0.5, 0.5], ["Ni", "8j", 0.0647, 0.2071, 0.5], ["Ni", "8k", 0.1765, 0.6765, 0.2526], ["In", "4g", 0.3756, 0.8756, 0]]}}, "notes_on_the_results": {"notes": ["The formation energy is relative to ferromagnetic hcp Gd, ferromagnetic fcc Ni and tetragonal In.", "The relaxed crystal is itself among the listed phases, one from the Materials Project, and the Materials Project or the COD lists a sample in its space group.", "In its magnetic order, a distortion shifts atoms by up to 0.01 Å, which is averaged out in the structure that is given."]}, "run_times": {"relaxation_and_ground_state": ["r²SCAN single point (24 atoms, 45 k-points, spin-polarised): 47 s on 4 vCPUs (Intel Xeon).", "r²SCAN single point, 70 runs (spin-polarised): from 13 s to 3.0 min (both of those: 24 atoms, 144 k-points, light settings) on 16 vCPUs, summing to 58 min.", "r²SCAN relaxation, 2 runs (spin-polarised, 5 steps): 32 s (24 atoms, 128 k-points) and 66 s (48 atoms, 64 k-points) on 16 vCPUs (AMD EPYC).", "r²SCAN single point, 13 runs (24 atoms, 144 k-points, spin-polarised, light settings): 2.2 to 9.9 min each on 16 vCPUs, summing to 68 min.", "r²SCAN single point, 3 runs (24 atoms, 144 k-points, spin-polarised, light settings): 15 to 26 min each on 32 vCPUs (Intel Xeon), summing to 62 min.", "r²SCAN single point with band energies (48 atoms, 150 k-points, bands at 58 k-points, spin-polarised): 6.9 min on 16 vCPUs (Intel Xeon).", "Together these used 69 vCPU-hours."]}}